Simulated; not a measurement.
{"formula": "Cr4InAlC2", "space_group": "P-6m2", "property": "Bader charges", "method": {"name": "r²SCAN, with Bader's analysis of the density", "program": "our DFT code", "known_error": "In our tests on over 100 crystals, our DFT code's and VASP's mean charges of an element differed by 0.01 e in the median, and by about 0.3 e at most, in perchlorates, where our DFT code's match a calculation with all the electrons."}, "notes": ["Sites are numbered by element in the order of the structure's list, and are given only where an element's atoms differ by 0.05 e or more.", "A Bader charge is not an oxidation state: in a salt it's usually smaller, and in an alloy it also counts how the atoms share the space.", "Our own script averages the atoms' charges, and gives any maximum of the density on a bond between two like atoms of a non-metal or metalloid to those atoms.", "Electrons between the atoms, as in an electride, count as an atom's unless the density has a maximum there.", "The remaining notes are on the crystal's structure and ground state.", "r²SCAN puts the magnetic metals Cr, Fe and Co too low in energy beside many of their compounds, so one that has been made can seem unstable, most of all where that element is among its competing phases.", "r²SCAN can give a metal moments that are too large, or that the real one lacks, and can choose the wrong order."], "values": {"mean_charges_e": {"Cr": 0.9, "In": -0.39, "Al": 0.01, "C": -1.61}, "charges_of_unlike_sites_e": {"Cr1": 0.79, "Cr2": 1.01}, "mean_basin_volumes_Å3": {"Cr": 10.7, "In": 21.3, "Al": 16.5, "C": 10.4}}, "structure": {"cell": {"a": 3.004, "c": 12.96}, "sites": [["Cr", "2g", 0, 0, 0.3365], ["Cr", "2h", "1/3", "2/3", 0.1793], ["In", "1a", 0, 0, 0], ["Al", "1d", "1/3", "2/3", 0.5], ["C", "2i", "2/3", "1/3", 0.2571]], "relaxed_in": "r²SCAN", "starting_structure": "a calculated one from the Open Quantum Materials Database"}, "ground_state": {"method": "r²SCAN", "program": "our DFT code", "energy_above_hull_meV_per_atom": 30, "magnetic_order": "ferrimagnetic"}, "run_times": {"this_property": ["Our DFT code, r²SCAN single point with Bader charges (8 atoms, 1,156 k-points, spin-polarised): 75 s on 4 vCPUs (AMD EPYC)."]}}